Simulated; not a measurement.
{"formula": "Ti3Ge", "space_group": "Cmcm", "property": "plasma frequency and Fermi velocity", "method": {"name": "r²SCAN", "program": "The DFT code and BoltzTraP2 26.3.1", "known_error": "In our tests on 28 metals, its plasma frequencies missed the measured ones by 13% in the median and were mostly too high, most of all in the magnets Fe and FeSn, at 1.7 and 2.6 times the measured."}, "notes": ["BoltzTraP2 interpolated the bands from 360 irreducible k-points. The sums over the Fermi surface are at 300 K, without spin–orbit coupling. The plasma frequency is Drude's, unscreened. All electrons are taken to have one mean free path λ, which isn't calculated. Correlations that make electrons heavier are left out.", "These are the figures of the magnetic order that is given, and can change much with that order."], "caution": "The crystal's structure or ground state is in some doubt; see the notes after the results.", "structure": {"cell": {"a": 5.983, "b": 9.436, "c": 4.542}, "sites": [["Ti", "4c", 0, 0.1421, 0.25], ["Ti", "8g", 0.2318, 0.4035, 0.25], ["Ge", "4c", 0, 0.6683, 0.25]], "relaxed_in": "r²SCAN", "starting_structure": "a calculated one from the Open Quantum Materials Database"}, "values": {"plasma_frequency_eV": 1.79, "rms_fermi_velocity_1e5_m_per_s": 2.11, "resistivity_times_mean_free_path_1e-16_ohm_m2": 34.9, "lowest_plasma_frequency_eV": 1.65, "highest_plasma_frequency_eV": 1.87, "resistivity_times_mean_free_path_along_best_axis_1e-16_ohm_m2": 31.5, "resistivity_times_mean_free_path_along_worst_axis_1e-16_ohm_m2": 41.3}, "ground_state": {"method": "r²SCAN", "program": "dft", "energy_above_hull_meV_per_atom": 47, "magnetic_order": "antiferromagnetic", "kind_of_order_is_decided_in_this_method": false}, "notes_on_the_results": {"notes": ["The plasma frequency is 1.87 eV along c, 1.84 along a and 1.65 along b, with a root mean square of 1.79. On their own k-mesh, these sums have 0.44 states per eV and atom at the Fermi level.", "The resistivity times λ is 31.5 × 10⁻¹⁶ Ω m² along c, 33.3 along a and 41.3 along b, with a harmonic mean of 34.9.", "The remaining notes are on the crystal's structure and ground state.", "The crystal's relaxation began in space group P6_3/mmc with 8 atoms in the primitive cell, and didn't keep that symmetry.", "Another structure of this formula, one built by analogy in space group P4_2/n, lies 41 meV per atom below the crystal.", "Another structure of this formula, one from the Materials Project in space group I-4, lies 31 meV per atom below the crystal.", "The magnetic order is undecided, since the lowest states are too close to rank with confidence. DFT often gives a metal weak moments that the real one lacks, so this one's may not be real."]}, "run_times": {"this_property": ["r²SCAN single point with band energies, 5 runs (16 atoms, 550 k-points, spin-polarised): from 44 s (bands at 64 k-points) to 1.7 min (bands at 320 k-points) on 16 vCPUs (AMD EPYC), summing to 5.6 min.", "BoltzTraP2, band interpolation and Boltzmann transport, 3 runs (16 atoms, 24 bands): from 6 s (64 irreducible k-points) to 7 s (360 irreducible k-points) on 4 vCPUs (AMD EPYC), summing to 19 s.", "Together these used 91 vCPU-minutes."]}}